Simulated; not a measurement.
{"material": "amorphous Ge₃₉Sb₂₃S₃₈", "family": "selector and phase-change alloys", "design": {"base": "Ge", "second": "Sb", "second_percent": 23, "third": "S", "third_percent": 38, "fourth": null, "fourth_percent": 0}, "nominal_atomic_percent": {"Ge": 39.0, "S": 38.0, "Sb": 23.0}, "method": "One cell of this glass, which learned potentials quenched from the melt and DFT then relaxed. One cell's values scatter about the glass's. The melts were cooled under a load, which was chosen to bring six trial glasses near their measured densities. So fast a quench leaves more disorder than a real glass has, and the composition may really crystallise or unmix. VASP then calculated the cells in r²SCAN+rVV10 at one k-point, without spin. A cell counts as relaxed if no force is over 0.15 eV/Å. A learned potential proposes how the ions follow a strain or a field, and directions in which it slides are pinned. That can leave one cell's modulus a fifth too high. The moduli are Voigt's averages, an upper bound. Neighbours are counted within 0.4 Å of the sum of their covalent radii but not across four-membered rings, and their means are over the atoms. The mean bond length averages each kind of bond's median. The formation energy is from the elements' crystals and molecules, whose runs had their own cutoff and k-meshes, with no correction. The electrons' responses are plain r²SCAN's. The spectrum is of independent electrons on a finer mesh, with the empty bands raised by HSE06's shift. Tauc's line is fitted where α is 100,000 to 400,000 per cm. The index is at 1550 nm, from that spectrum alone. The index leaves out the defects' absorption, below the Tauc gap or under 0.25 eV in r²SCAN. A nearly gapless cell's index can be a fifth from the others'.", "check_against_measurements": {"summary": "Against measurements on chalcogenide films and glasses, this method's mean error, and its root-mean-square error in a change, were: density 3% low and 4% (32 cases, and 1 with no value); Young's modulus 14% low and 20% (32 cases); index 7% high and 11% (18 cases); dielectric constant κ 4% high and 24% (8 cases, and 2 with no value); Tauc gap 22% low and 29% (27 cases). Over amorphous materials of all sorts, they were 1% high and 2% for 50 bond lengths, and 1% high and 13% for 53 coordination numbers. Between like materials the Tauc gap did no better than predicting no change. There were too few cases to judge dielectric constant κ. No formation energy or thermal conductivity was compared.", "properties": {"density": {"bar": "met", "least_change_taken_as_resolved": "10%"}, "Young's modulus": {"bar": "missed, with an error in a change of 20%, against a bar of 13% and 44% for predicting no change", "least_change_taken_as_resolved": "22%"}, "refractive index": {"bar": "missed, with an error in a change of 11%, against a bar of 3.5% and 22% for predicting no change", "least_change_taken_as_resolved": "13%"}, "mean bond length": {"bar": "missed, with an error in a change of 2.7% among films, against a bar of 2% and 22% for predicting no change", "least_change_taken_as_resolved": "4%"}, "mean coordination number": {"bar": "missed, with an error in a change of 13% (15% among films), against a bar of 10% and 69% for predicting no change", "least_change_taken_as_resolved": "17%"}}, "failed": {"Tauc gap, between like materials": "an error in a change of 29%, against a bar of 9% and 24% for predicting no change"}}, "doubts": ["Its gap in r²SCAN is under 0.25 eV on the spectrum's finer mesh, and defect levels often inflate such a cell's ε∞, which here is 18.9."], "atoms_in_the_cell": {"Ge": 38, "S": 37, "Sb": 22}, "density_g_per_cm3": 4.387, "youngs_modulus_gpa": 34.994, "mean_coordination": 3.052, "mean_bond_length_angstrom": 2.483, "formation_energy_ev_per_atom": -0.084, "refractive_index": 4.118, "tauc_gap_ev": 0.742, "bulk_modulus_gpa": 24.493, "shear_modulus_gpa": 13.866, "electronic_dielectric_constant": 18.936, "hse06_gap_between_levels_at_gamma_ev": 0.545, "failures": ["It gave no ions' response. The learned potential, which proposes the ions' moves, kept sliding into other minima."], "structure_from_the_learned_potential": {"cubic_cell_side_angstrom": 13.7, "positions_angstrom": {"Ge": [[7.404, 4.284, 2.958], [8.867, 5.202, 13.249], [13.3, 12.868, 2.022], [2.703, 8.791, 10.324], [5.324, 0.251, 1.956], [11.799, 5.483, 6.463], [12.525, 7.261, 13.492], [12.432, 8.738, 9.518], [0.796, 11.006, 3.639], [0.611, 9.675, 1.458], [9.537, 8.694, 7.181], [1.101, 6.326, 13.696], [9.94, 2.647, 9.898], [6.803, 9.601, 5.051], [7.567, 13.32, 2.745], [13.327, 10.684, 12.969], [11.629, 3.274, 3.916], [8.013, 7.48, 13.484], [8.443, 4.428, 10.846], [9.376, 9.295, 12.368], [2.17, 2.313, 8.106], [6.089, 2.468, 9.006], [11.656, 1.13, 7.56], [9.602, 13.124, 9.729], [4.809, 6.486, 4.415], [1.869, 5.366, 5.118], [9.171, 6.455, 8.323], [11.012, 12.612, 3.006], [11.81, 8.982, 11.918], [11.163, 5.417, 2.827], [6.266, 9.209, 11.305], [12.556, 0.882, 10.984], [0.736, 10.147, 9.503], [6.186, 10.832, 13.174], [6.953, 0.829, 12.095], [0.113, 3.052, 0.944], [11.187, 5.291, 0.336], [3.874, 5.937, 8.019]], "S": [[11.946, 13.07, 9.227], [5.93, 0.132, 9.975], [5.764, 6.074, 2.419], [10.904, 9.976, 8.441], [2.809, 7.288, 3.904], [4.947, 0.722, 13.438], [12.253, 3.518, 13.116], [0.695, 11.651, 11.195], [9.671, 4.863, 6.825], [3.015, 9.425, 12.488], [1.74, 1.27, 10.164], [6.016, 7.583, 5.905], [10.56, 6.179, 10.078], [7.711, 3.7, 0.709], [6.515, 3.119, 11.279], [5.678, 9.827, 1.447], [12.992, 1.893, 2.686], [12.333, 8.541, 1.648], [1.677, 6.299, 7.276], [10.042, 1.072, 11.51], [8.318, 9.386, 10.403], [9.236, 1.354, 8.162], [9.06, 5.955, 3.351], [12.163, 12.472, 13.668], [9.748, 2.172, 4.311], [3.022, 6.523, 10.491], [7.307, 5.608, 9.272], [12.124, 2.836, 9.39], [4.223, 4.685, 5.618], [11.022, 12.688, 5.294], [6.118, 7.206, 12.323], [3.907, 3.594, 9.031], [12.755, 3.503, 5.853], [7.16, 13.312, 4.959], [0.937, 4.927, 1.792], [1.549, 1.63, 0.072], [7.808, 10.105, 7.093]], "Sb": [[3.805, 12.027, 12.907], [9.7, 1.07, 2.098], [8.733, 11.766, 13.232], [4.869, 9.696, 9.104], [3.838, 12.366, 9.968], [4.506, 2.435, 3.199], [12.597, 7.003, 4.414], [12.484, 10.752, 5.511], [8.906, 11.043, 2.286], [7.437, 8.255, 2.319], [2.312, 0.767, 4.281], [2.815, 2.716, 11.846], [12.856, 6.13, 8.885], [4.645, 11.354, 5.431], [6.048, 1.774, 5.555], [1.136, 5.087, 11.343], [1.067, 11.776, 7.406], [2.254, 9.792, 5.705], [2.837, 8.121, 0.97], [3.737, 0.351, 6.758], [3.513, 12.188, 2.917], [10.414, 8.828, 4.673]]}}, "structure_relaxed_by_dft": {"cubic_cell_side_angstrom": 13.586, "positions_angstrom": {"Ge": [[7.396, 4.12, 2.98], [8.751, 5.092, 13.172], [13.43, 12.368, 1.938], [2.556, 8.744, 10.201], [5.2, 0.107, 1.961], [11.655, 5.463, 6.408], [12.4, 7.223, 13.355], [12.232, 8.841, 9.321], [0.794, 10.783, 4.058], [0.465, 9.777, 1.484], [9.361, 8.656, 7.053], [1.109, 6.334, 13.581], [9.816, 2.685, 9.741], [6.497, 9.407, 4.944], [7.556, 13.191, 2.664], [13.181, 10.665, 12.774], [11.636, 3.178, 3.894], [7.932, 7.397, 13.4], [8.299, 4.413, 10.748], [9.28, 9.181, 12.186], [2.172, 2.205, 7.898], [6.123, 2.353, 8.949], [11.756, 1.074, 7.618], [9.539, 13.043, 9.758], [4.74, 6.33, 4.387], [1.776, 5.199, 5.01], [8.958, 6.47, 8.241], [11.109, 12.47, 3.022], [11.711, 8.913, 11.728], [11.104, 5.281, 2.78], [6.088, 9.096, 11.26], [12.47, 0.984, 11.039], [0.668, 10.248, 9.361], [6.148, 10.768, 13.083], [6.978, 0.907, 12.196], [0.168, 3.025, 0.9], [11.095, 5.225, 0.307], [3.805, 5.816, 7.901]], "S": [[11.896, 12.934, 9.385], [6.159, 0.077, 10.016], [5.773, 5.96, 2.456], [10.528, 10.034, 8.42], [2.757, 7.201, 3.897], [4.879, 0.773, 13.337], [12.236, 3.509, 12.918], [0.848, 11.64, 11.142], [9.511, 4.855, 6.766], [3.11, 9.34, 12.35], [1.488, 1.313, 9.962], [5.917, 7.425, 5.941], [10.371, 6.235, 9.996], [7.639, 3.511, 0.697], [6.414, 3.121, 11.21], [5.608, 9.817, 1.502], [12.998, 1.835, 2.648], [12.099, 8.547, 1.584], [1.561, 6.011, 7.217], [9.887, 1.204, 11.458], [8.112, 9.242, 10.273], [9.289, 1.306, 8.008], [8.989, 5.813, 3.261], [12.078, 12.484, 13.503], [9.713, 2.095, 4.201], [3.073, 6.51, 10.373], [7.119, 5.62, 9.223], [12.025, 2.904, 9.353], [4.133, 4.528, 5.571], [11.021, 12.51, 5.288], [5.999, 7.083, 12.3], [3.871, 3.469, 8.922], [12.615, 3.433, 5.914], [7.239, 13.278, 4.895], [0.978, 4.905, 1.775], [1.602, 1.603, 0.033], [7.754, 10.191, 6.696]], "Sb": [[3.777, 11.993, 12.787], [9.771, 1.005, 1.982], [8.718, 11.664, 13.077], [4.759, 9.691, 9.012], [3.93, 12.375, 9.878], [4.44, 2.345, 3.145], [12.51, 6.91, 4.322], [12.348, 10.487, 5.765], [8.954, 10.952, 2.239], [7.431, 8.34, 2.349], [2.286, 0.822, 4.401], [2.795, 2.66, 11.641], [12.634, 6.189, 8.833], [4.489, 11.354, 5.084], [6.129, 1.854, 5.415], [1.161, 5.086, 11.228], [1.277, 11.869, 7.356], [2.4, 9.616, 5.98], [2.737, 8.22, 1.0], [3.928, 0.219, 6.739], [3.015, 12.166, 2.661], [10.348, 8.7, 4.578]]}}, "run_times": ["melt and quench on a learned NEP in LAMMPS, and an anneal on PET-MAD-S 1.6, 6 runs (97 to 103 atoms): 1,040 to 1,227 s each on 4 vCPUs (AMD EPYC).", "r²SCAN+rVV10 relaxation in VASP, 6 runs (97 to 103 atoms): 541 to 1,371 s each on 16 vCPUs (AMD EPYC, Intel Xeon).", "r²SCAN response to a field in VASP, 4 runs (97 to 103 atoms): 2,335 to 5,264 s each on 16 vCPUs (AMD EPYC).", "r²SCAN+rVV10 force constants in VASP, with no result: 303 s on 16 vCPUs (AMD EPYC).", "r²SCAN+rVV10 elastic constants in VASP, 6 runs (97 to 103 atoms): 685 to 1,487 s each on 16 vCPUs (AMD EPYC, Intel Xeon).", "HSE06 levels in VASP, 4 runs (97 to 103 atoms): 114 to 211 s each on 16 vCPUs (AMD EPYC).", "r²SCAN optical spectrum in VASP, 4 runs (97 to 103 atoms): 364 to 1,165 s each on 16 vCPUs (AMD EPYC, Intel Xeon).", "r²SCAN+rVV10 force constants in VASP, 2 runs (103 atoms): 606 to 1,008 s each on 16 vCPUs (AMD EPYC)."]}